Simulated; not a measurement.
{"formula": "Sr5Fe4MoO15", "space_group": "C2/m", "property": "magnetocrystalline anisotropy and orbital moments", "method": {"name": "r²SCAN with spin–orbit coupling, in the projected form, by second variation, without the spins' canting", "program": "dft", "known_error": "Our tests hardly cover such a crystal, and so don't give its error. r²SCAN has no unique form for spins that can tilt. On 60 random magnets with small cells, in the DFT code but with older PAW data and coarser k-meshes, the spin–orbit part in its multicollinear form, which we trust less, differed from the projected form's by a median of 21%, and had the other sign for 6."}, "notes": ["These values belong to the calculated collinear order, which may well not be the real one, and another order would have others.", "The anisotropy is for 0 K, and includes the dipolar energy. We haven't tested the orbital moments against measurements.", "The remaining notes are on the crystal's structure and ground state.", "In our tests on oxides, the gap in r²SCAN with a U missed measured ones by 0.5 eV on average, and was about as often too wide as too narrow.", "r²SCAN+U can choose the wrong magnetic order, or give one to a crystal that really has none."], "caution": "Some of these results are doubtful; see the notes after them.", "structure": {"cell": {"a": 16.565, "b": 5.518, "c": 6.771, "beta": 105.74}, "sites": [["Sr", "2a", 0, 0, 0], ["Sr", "4i", 0.2039, 0, 0.8058], ["Sr", "4i", 0.3946, 0, 0.6026], ["Fe", "4i", 0.2032, 0, 0.2982], ["Fe", "4i", 0.3985, 0, 0.0901], ["Mo", "2c", 0, 0, 0.5], ["O", "2b", 0, 0.5, 0], ["O", "4f", 0.25, 0.25, 0.5], ["O", "4i", 0.0987, 0, 0.4086], ["O", "4i", 0.304, 0, 0.1988], ["O", "8j", 0.0469, 0.2447, 0.6961], ["O", "8j", 0.1495, 0.2461, 0.1025]], "relaxed_in": "r²SCAN+U (U = 2.5 eV on Fe and 2.7 eV on Mo)", "starting_structure": "a calculated one from the Materials Project"}, "values": {"anisotropy_constant_MJ_per_m3": 0.012, "anisotropy_energy_meV_per_magnetic_atom": 0.0057, "easy_axis": "[1 0 0.10]", "hard_axis": "b", "direction_is_clear_of_the_known_error": false, "spin_magnetisation_T": 0.31, "orbital_moments_μB": {"spins along [1 0 0.10]": {"Fe1": 0.013, "Fe2": 0.017, "O1": 0.0, "O2": 0.002, "O4": 0.0, "O6": 0.002}, "spins along [0.10 0 1]": {"Fe1": 0.015, "Fe2": 0.013, "O1": 0.003, "O2": 0.002, "O4": 0.002, "O6": 0.001}}}, "ground_state": {"method": "r²SCAN+U", "program": "dft", "energy_above_hull_meV_per_atom": 11, "magnetic_order": "ferrimagnetic", "kind_of_order_is_decided_in_this_method": false}, "notes_on_the_results": {"notes": ["In the calculated order, spins are opposed in half of the Fe1–Fe2 pairs at 3.87 Å and in none of the Fe2–Fe2 pairs at 3.88 Å. An element's sites are numbered as they come in the structure. The real crystal's pattern can be another.", "These values may be far off, even in sign, since it is an insulator whose Fe has 4 of one spin's d orbitals, and none of the other's, over 80% full.", "Spin–orbit coupling is added to the collinear state by second variation. In r²SCAN the spin moments within atomic spheres are Fe1 3.12 and −3.71; Fe2 3.57 and 3.38; O1 0.14; O2 0.06; O3 ±0.06; O4 0.08 and 0.04; O5 0.06; O6 0.10 and 0.02 μB. This calculation leaves out the U, so its moments and gap differ from the ground state's. Without spin–orbit coupling, and on a rough k-mesh, the gap is about 0.3 eV.", "The easiest direction comes out as [1 0 0.10]. Spins along [0.10 0 1] cost 0.0057 meV per magnetic atom more, and along b, the hardest, 0.0193. The barrier between the first two is K = 0.0122 MJ/m³, to within about 0.0076 from the k-points and their smearing. K is too near its error, so which direction is easier isn't settled.", "In meV per magnetic atom, the energy along [0.10 0 1] less that along [1 0 0.10] is made of −0.0104 from spin–orbit coupling in second variation and +0.0161 from the dipolar fields between the atoms (without a sample's shape). Half the change in each element's spin–orbit energy is Sr +0.0002, Fe −0.0122, Mo −0.0034, O +0.0045. That splits what two elements cause together equally between them, and would add up to the first part if second order were exact.", "Orbital moments are means over a site's atoms, projected on orthogonalised (Löwdin) atomic orbitals, in second variation, and positive where parallel to the atom's spin.", "The anisotropy field 2|K|/M would be 0.098 T and the hardness 0.40, but no field, magnetic hardness or energy product is given as a value, since K's sign isn't settled.", "The dipolar part is summed over the spin density of the run without spin–orbit coupling. It leaves out each atom's field on itself, taking an atom to be all the points that lie nearest to it.", "In its projected form, r²SCAN sees the spin density only along the direction that is being tested, so a tilt of the spins away from that direction has no exchange field. Symmetry lets the spins cant when they lie along some of these directions. The projected form leaves out the energy of that canting, which can exceed the whole anisotropy, and reverse its sign. Second variation in the multicollinear form, which includes canting but can also give an ion a false anisotropy, above all one of spin ½, would make the whole energy along [0.10 0 1] less that along [1 0 0.10] −0.041 meV per magnetic atom, in place of +0.006, and [0.25 0 1] the easiest direction.", "The finest k-mesh has 480 points, with a smearing of 0.05 eV. The directions are compared by their free energies at that smearing. The PAW data and the cutoff, of 594 eV, are the defaults of the DFT code.", "The remaining notes are on the crystal's structure and ground state.", "The magnetic order is undecided, since the lowest states are too close to rank with confidence.", "In its magnetic order, a distortion shifts atoms by up to 0.08 Å, which is averaged out in the structure that is given."]}, "run_times": {"this_property": ["r²SCAN single point (25 atoms, 60 k-points, spin-polarised): 55 s on 8 vCPUs (Intel Xeon).", "NumPy and SciPy, dipolar sum over the spin density: 18 s on 8 vCPUs (Intel Xeon).", "r²SCAN single point with force-theorem magnetic anisotropy, continued from the converged state, 2 runs (25 atoms, 60 k-points, 480-point k-mesh for the non-self-consistent bands, spin-polarised): 7.7 to 11 min each on 8 vCPUs (Intel Xeon).", "Together these used 2.6 vCPU-hours."]}}